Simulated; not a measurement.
{"formula": "BiInSnO6", "space_group": "P4_2nm", "property": "effective masses", "method": {"name": "r²SCAN without spin–orbit coupling or phonons, as the bare bands' conductivity masses, averaged over each edge's carriers at 300 K", "program": "The DFT code and BoltzTraP2 26.3.1"}, "notes": ["A carrier's mass is the harmonic mean over directions.", "The distance to the next band is the least at one k-point, among the states within 0.1 eV of the edge.", "Spin–orbit coupling on its heavy atoms can change the masses markedly.", "The remaining notes are on the crystal's structure and ground state.", "The gap of an oxide of Zn, Cd, In or tetravalent Sn in r²SCAN is often half the real one."], "caution": "Some of these results are doubtful; see the notes after them.", "structure": {"cell": {"a": 4.859, "c": 9.838}, "sites": [["Bi", "2a", 0, 0, 0], ["In", "2a", 0, 0, 0.3329], ["Sn", "2a", 0, 0, 0.666], ["O", "4c", 0.1889, 0.1889, 0.8306], ["O", "4c", 0.1939, 0.1939, 0.5055], ["O", "4c", 0.1991, 0.1991, 0.1628]], "relaxed_in": "r²SCAN", "starting_structure": "a calculated one from the Alexandria database"}, "values": {"electron_mass_mₑ": 0.17, "electron_masses_by_direction_mₑ": {"in the ab plane": 0.18, "along c": 0.16}, "electron_density_of_states_mass_mₑ": 0.17, "effective_density_of_conduction_states_at_300_K_per_cm3": 1.7e+18, "conduction_bottom_at": "Γ", "distance_to_the_next_conduction_band_eV": 2.12, "hole_mass_mₑ": 1.8, "hole_masses_by_direction_mₑ": {"in the ab plane": 1.6, "along c": 2.1}, "hole_density_of_states_mass_mₑ": 1.7, "effective_density_of_valence_states_at_300_K_per_cm3": 5.4e+19, "valence_top_at": "Γ", "distance_to_the_next_valence_band_eV": 0.24}, "ground_state": {"method": "r²SCAN", "program": "dft", "energy_above_hull_meV_per_atom": 26, "magnetic_order": "none"}, "notes_on_the_results": {"notes": ["The gap of these bands, 0.31 eV, is well under HSE06's with spin–orbit coupling, 1.36, so a light band's mass is probably too light."], "on_the_method": {"known_error": "These bands' gap is far from HSE06's, which our tests don't cover, and a light band's mass can then be off by a factor of two or more."}}, "run_times": {"this_property": ["r²SCAN single point with band energies (18 atoms, 100 k-points, bands at 32 k-points): 32 s on 4 vCPUs (AMD EPYC).", "r²SCAN single point with band energies, 5 runs (18 atoms, 100 k-points): from 15 s (bands at 72 k-points) to 25 s (bands at 320 k-points) on 16 vCPUs (AMD EPYC), summing to 95 s.", "BoltzTraP2, band interpolation and Boltzmann transport (18 atoms, 3 bands, 217 irreducible k-points): 10 s on 4 vCPUs (AMD EPYC).", "Together these used 28 vCPU-minutes."]}}